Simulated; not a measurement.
{"formula": "YSc4", "space_group": "I4/mmm", "property": "Bader charges", "method": {"name": "r²SCAN, with Bader's analysis of the density", "program": "our DFT code", "known_error": "In our tests on over 100 crystals, our DFT code's and VASP's mean charges of an element differed by 0.01 e in the median, and by about 0.3 e at most, in perchlorates, where our DFT code's match a calculation with all the electrons."}, "notes": ["A Bader charge is not an oxidation state: in a salt it's usually smaller, and in an alloy it also counts how the atoms share the space.", "Our own script averages the atoms' charges, and gives any maximum of the density on a bond between two like atoms of a non-metal or metalloid to those atoms.", "Electrons between the atoms, as in an electride, count as an atom's unless the density has a maximum there.", "The remaining notes are on the crystal's structure and ground state.", "r²SCAN can give a metal moments that are too large, or that the real one lacks, and can choose the wrong order."], "caution": "Some of these results are doubtful; see the notes after them.", "structure": {"cell": {"a": 3.439, "c": 22.798}, "sites": [["Y", "2a", 0, 0, 0], ["Sc", "4e", 0, 0, 0.2033], ["Sc", "4e", 0, 0, 0.3926]], "relaxed_in": "r²SCAN", "starting_structure": "a calculated one from the Alexandria database"}, "values": {"mean_charges_e": {"Y": 0.47, "Sc": null}, "mean_basin_volumes_Å3": {"Y": 26.6, "Sc": 25.2}, "electrons_outside_the_atoms_per_formula_unit": null}, "ground_state": {"method": "r²SCAN", "program": "our DFT code", "energy_above_hull_meV_per_atom": 79, "magnetic_order": "ferrimagnetic"}, "notes_on_the_results": {"notes": ["The density has maxima away from the nuclei, whose 0.86 electrons per formula unit belong to no atom.", "Some are so faint that a small change of the density could remove them. Sc has +0.10 e with them and about −0.10 without, so its charge is not settled.", "The basins leave out 6% of the cell, where the density is under 0.001 electrons per bohr³ or belongs to no atom.", "The remaining notes are on the crystal's structure and ground state.", "In its magnetic order, a distortion shifts atoms by up to 0.03 Å, which is averaged out in the structure that is given."]}, "run_times": {"this_property": ["Our DFT code, r²SCAN single point with Bader charges (5 atoms, 675 k-points, spin-polarised): 2.6 min on 4 vCPUs (Intel Xeon)."]}}